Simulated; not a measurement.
{"formula": "Sc2CoGe2", "space_group": "C2/m", "property": "magnetic ground state among collinear orders", "method": {"name": "r²SCAN", "program": "dft", "known_error": "On metals of V to Ni other than oxides and halides in our tests, it told rightly whether a magnet has a net moment or is an antiferromagnet in 82 of 96, made strong magnets' net moments 14% too large on average, and gave moments to 13 of 22 that have no magnetic order. Its competing phases and elements may have used any of our builds. Put on one zero, their energies agreed within 0.13 meV per atom in nine of ten, but about one magnetic run in fifty ended in another state."}, "notes": ["The moments are spins alone, and a site's is that within a sphere whose radius is about 0.4 of its atom's shortest bond.", "A label such as Sc2 counts that element's sites, in the structure's order.", "r²SCAN puts the magnetic metals Cr, Fe and Co too low in energy beside many of their compounds, so one that has been made can seem unstable, most of all where that element is among its competing phases.", "Plain r²SCAN's moments in the antiferromagnetic metals that we tested were about right where the measured ones are large, but 1 to 2 μB too high where those are about 2 μB or less. Plain r²SCAN also gives moments, small or large, to many metals that have no magnetic order."], "caution": "Some of these results are doubtful; see the notes after them.", "structure": {"cell": {"a": 9.941, "b": 4.045, "c": 9.596, "beta": 118.3}, "sites": [["Sc", "4i", 0.0066, 0, 0.333], ["Sc", "4i", 0.1815, 0, 0.1046], ["Co", "4i", 0.2756, 0, 0.6312], ["Ge", "4i", 0.3514, 0, 0.4261], ["Ge", "4i", 0.4808, 0, 0.1257]], "relaxed_in": "r²SCAN", "starting_structure": "a calculated one from the Materials Project"}, "values": {"magnetic_order": "antiferromagnetic", "kind_of_order_is_decided_in_this_method": true, "net_moment_μB_per_formula_unit": 0.0, "site_moments_μB": {"Sc2": [0.09, -0.09], "Co": [0.98, -0.98]}, "list_of_orders": [{"order": "the ground state's order (spins opposed in none of the Co–Co pairs at 3.06 Å, all at 4.82 Å and none at 6.35 Å)", "energy_meV_per_magnetic_atom": -7.2}, {"order": "parallel spins", "energy_meV_per_magnetic_atom": 0}, {"order": "spins opposed in 1/4 of the Co–Co pairs at 3.06 Å, all at 4.82 Å and none at 6.35 Å", "energy_meV_per_magnetic_atom": 6.6}, {"order": "spins opposed in none of the Co–Co pairs at 3.06 Å, none at 4.82 Å and all at 6.35 Å", "energy_meV_per_magnetic_atom": 11.9}, {"order": "spins opposed in all of the Co–Co pairs at 3.06 Å, all at 4.82 Å and none at 6.35 Å (0.7 μB on Co)", "energy_meV_per_magnetic_atom": 42}]}, "ground_state": {"method": "r²SCAN", "program": "dft", "energy_above_hull_meV_per_atom": 12}, "notes_on_the_results": {"notes": ["By their coarse meshes of k-points, the list's energies can be several meV off.", "Spins are parallel out to 4.05 Å, and opposed in all of the Co–Co pairs at 4.82 Å and in all at 5.37 Å.", "This is the lowest state found from 14 collinear starts. The list's distances and energies, per Co, are from rougher runs with fewer k-points, on the structure relaxed from parallel spins. With the two compared states relaxed and with the full k-points, this state lies 7.1 meV per Co below parallel spins. The list leaves out further states, from +14.3 up."]}}